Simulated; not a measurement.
{"formula": "Rb2KBi2Cl9", "space_group": "P321", "property": "refractive index and optical absorption", "method": {"name": "r²SCAN with spin–orbit coupling, by independent particles, with the shift that would give HSE06's gap without the coupling, and without excitons, local fields or phonons", "program": "dft", "known_error": "In our tests it missed 15 measured gaps of compounds of Tl, Pb or Bi by 0.4 eV on average, mostly too low, and eight refractive indices were 4% too high."}, "notes": ["Each transition is smeared by 0.1 eV, which limits how well an onset is placed.", "The remaining notes are on the crystal's structure and ground state.", "Without spin–orbit coupling, the gap in r²SCAN+rVV10 of a compound of Pb, Bi or Po can be far wider than the real one, as it is in PbTe and Bi₂Te₃.", "With spin–orbit coupling a gap in r²SCAN+rVV10 is usually too narrow, so it needn't be nearer the real one than the gap without."], "values": {"refractive_index_at_long_wavelengths": 1.9, "electronic_permittivity": 3.6, "refractive_index_at_589_nm": 2.0, "refractive_index_at_589_nm_by_polarisation": {"across c": 1.99, "along c": 2.0}, "birefringence_at_long_wavelengths": 0.0, "birefringence_at_589_nm": 0.003, "abbe_number": 10, "onset_of_direct_absorption_at_1_per_μm_eV": 3.1, "onset_above_band_gap_eV": 0.18, "onset_of_direct_absorption_at_10_per_μm_eV": 3.27, "direct_absorption_at_589_nm_per_μm": 0, "efficiency_of_an_ideal_solar_cell_0.5_μm_thick_by_direct_absorption_percent": 3.2}, "structure": {"cell": {"a": 7.452, "c": 9.341}, "sites": [["Rb", "2d", "1/3", "2/3", 0.356], ["K", "1a", 0, 0, 0], ["Bi", "2d", "1/3", "2/3", 0.815], ["Cl", "3e", 0.4168, 0, 0], ["Cl", "6g", 0.1271, 0.7925, 0.6641]], "relaxed_in": "r²SCAN+rVV10", "starting_structure": "a calculated one, made by putting other elements into a structure from the Materials Project or the Crystallography Open Database and relaxing it with the learned potential PET-OMat"}, "ground_state": {"method": "r²SCAN+rVV10", "program": "dft", "energy_above_hull_meV_per_atom": 44, "magnetic_order": "none"}, "notes_on_the_results": {"notes": ["Every transition is moved up by 0.45 eV, which without the coupling would make the least direct gap 4.11 eV, as in HSE06. The coupling narrows r²SCAN's least direct gap by 1.01 eV, to 2.65 eV, which the shift makes 3.10 eV. It narrows r²SCAN's band gap by 1.17 eV, and the same change turns the 4.09 eV in HSE06 into 2.92 eV.", "All polarisations reach 1 per μm together, at 3.10 eV.", "Up to 10 eV, the mean ε₂, smoothed by 0.1 eV, has peaks of 2.0 at 3.8 eV, 4.3 at 5.3 eV and 2.8 at 6.9 eV.", "Sunlight (AM1.5G) offers 2.3 mA/cm² above the band gap of 2.92 eV, of which a film 500 nm thick on a mirror, with no reflection at its front, absorbs 1.3 by direct transitions. With only the radiative loss of a perfect absorber with that gap, a film's efficiency would be 3.2%.", "Without the coupling, by the same functional and shift, absorption would reach 1 per μm at 4.12 eV, which is 0.03 eV above its band gap of 4.09 eV; the spread between polarisations would be 0.11 eV; the index at 589 nm would be 1.92; the Abbe number would be 17.9; a film's efficiency would be 0.0%."]}, "run_times": {"this_property": ["r²SCAN single point, 2 runs (14 atoms): 17 s (18 k-points) and 32 s (100 k-points) on 4 vCPUs (Intel Xeon).", "r²SCAN single point with band energies, 2 runs (14 atoms, 18 k-points): 27 s (bands at 14 k-points) and 32 s (bands at 24 k-points) on 4 vCPUs (Intel Xeon).", "HSE06 single point with band energies (14 atoms, 18 k-points, bands at 3 k-points): 45 s on 16 vCPUs (Intel Xeon).", "r²SCAN+SOC single point with band energies (14 atoms, 18 k-points, with a search for the band edges over many further k-points): 10 s on 16 vCPUs (Intel Xeon).", "r²SCAN+SOC single point with independent-particle optics (14 atoms, 72 k-points, 1,944-point k-mesh for the optics, 276 bands): 21 min on 16 vCPUs (Intel Xeon).", "r²SCAN single point with independent-particle optics (14 atoms, 72 k-points, 1,944-point k-mesh for the optics, 138 bands): 2.5 min on 16 vCPUs (Intel Xeon).", "r²SCAN single point with independent-particle optics (14 atoms, 36 k-points, 138 bands, k·p interpolation between the k-points): 73 s on 4 vCPUs (Intel Xeon).", "Together these used 6.8 vCPU-hours."]}}